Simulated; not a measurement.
{"formula": "ErMo2SbO9", "space_group": "C2/c", "property": "orbital make-up of the electronic states", "method": {"name": "r²SCAN, with Löwdin's projections of the states", "program": "our DFT code", "known_error": "In our tests on 61 crystals, our DFT code and VASP agreed within 0.05 eV on a centre and 1 point on a share nine times in ten, but another choice of orbitals often changes a share by 10 to 60% of itself, and typically moves a centre by 0.1 eV, or by 0.3 for an early metal's d and 0.7 for a metal's p."}, "notes": ["Our DFT code projects the states on free atoms' orbitals, made orthogonal by Löwdin's method, and our own script averages over energy, so counts and shares are approximate.", "A shell's centre is the mean energy of the middle 80% of its filled states, over all its element's atoms, and its marks are the means around their 10% and 90% points. Its count includes its share of the bonds, so a formally empty shell has one too.", "What a shell has below the lowest energy that is counted, as in the 2s bands of N, O and F, is left out, so its count can be short.", "Energies are from the valence-band top, and states are counted down to −12 eV, or −17 for Sb 5s. A shell may have gaps between its marks, so its centre is a mean and needn't be a level. Weight in a distant band can pull a mark far out, and the centre too.", "The shares of the highest filled and the lowest empty state are means over any states that are degenerate with them. Those within 0.3 eV can differ, since a flatter band nearby can outweigh that state.", "The rest of the states lies in shells that aren't named, such as most elements' outer s, or in no orbital, as between the atoms. Most metals' empty p shells aren't projected on, so their neighbours' counts and shares take in part of that weight.", "The d shell of Er is wide enough to take in part of the neighbours' states, so its weight in the filled states can be too high.", "These states are calculated without spin–orbit coupling, which would split Sb 5p.", "The remaining notes are on the crystal's structure and ground state.", "Er is calculated as trivalent, with its 4f electrons held in the core, so their moment and levels are left out. Its PAW file is pslibrary's, regenerated with an added f projector that was set by agreement with VASP.", "The gap in r²SCAN is usually too narrow, but the 4f levels that are left out, above all Pr's and Tb's, can really lie inside a wide gap, and make the real one narrower still.", "The ground state's values with spin–orbit coupling are our DFT code's without it, plus the changes that VASP finds in r²SCAN, since our DFT code can't add it with our PAW files that hold 4f electrons in the core."], "values": {"filled_shells": {"Er 5d": {"electrons_per_atom": 1.1, "centre_eV": -3.49, "lower_mark_eV": -5.1, "upper_mark_eV": -1.7}, "Mo 4d": {"electrons_per_atom": 3.4, "centre_eV": -4.29, "lower_mark_eV": -5.2, "upper_mark_eV": -2.8}, "Sb 5s": {"electrons_per_atom": 1.5, "centre_eV": -5.59, "lower_mark_eV": -8.6, "upper_mark_eV": -0.2}, "Sb 5p": {"electrons_per_atom": 1.5, "centre_eV": -3.11, "lower_mark_eV": -5.4, "upper_mark_eV": -0.2}, "O 2p": {"electrons_per_atom": 4.8, "centre_eV": -2.63, "lower_mark_eV": -4.9, "upper_mark_eV": -0.9}}, "shares_within_0.3_eV_of_the_valence_band_top_percent": {"O 2p": 53, "Sb 5p": 22, "Sb 5s": 19, "Mo 4d": 2, "Er 5d": 1, "the rest": 3}, "shares_within_0.3_eV_of_the_conduction_band_bottom_percent": {"Mo 4d": 53, "O 2p": 30, "Er 5d": 6, "Sb 5p": 5, "the rest": 6}, "shares_of_the_highest_filled_state_percent": {"O 2p": 54, "Sb 5p": 23, "Sb 5s": 18, "Mo 4d": 2, "the rest": 3}, "shares_of_the_lowest_empty_state_percent": {"Mo 4d": 53, "O 2p": 24, "Sb 5p": 8, "Er 5d": 8, "the rest": 6}}, "structure": {"cell": {"a": 12.85, "b": 14.012, "c": 10.65, "beta": 123.96}, "sites": [["Er", "4e", 0, 0.1262, 0.25], ["Er", "4e", 0, 0.6705, 0.25], ["Mo", "8f", 0.1529, 0.1069, 0.0263], ["Mo", "8f", 0.246, 0.1883, 0.695], ["Sb", "8f", 0.1353, 0.4812, 0.5337], ["O", "8f", 0.0183, 0.4411, 0.6017], ["O", "8f", 0.0812, 0.0137, 0.8983], ["O", "8f", 0.0824, 0.215, 0.9321], ["O", "8f", 0.116, 0.2629, 0.2705], ["O", "8f", 0.1321, 0.0886, 0.1751], ["O", "8f", 0.1399, 0.1658, 0.5021], ["O", "8f", 0.1781, 0.2701, 0.7541], ["O", "8f", 0.1867, 0.4085, 0.922], ["O", "8f", 0.2153, 0.4239, 0.2027]], "relaxed_in": "r²SCAN", "starting_structure": "a calculated one from the Materials Project"}, "ground_state": {"method": "r²SCAN", "program": "our DFT code", "energy_above_hull_meV_per_atom": 0, "magnetic_order_without_4f_moments": "none"}, "run_times": {"this_property": ["Our DFT code, r²SCAN single point with density of states (52 atoms, 3×3×3 k-mesh, 7×7×7 k-mesh for the density of states): 7.0 min on 16 vCPUs (Intel Xeon)."]}}